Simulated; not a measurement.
{"formula": "Cs3PaNp2Te6", "space_group": "C2/m", "property": "magnetic ground state among collinear orders", "method": {"name": "r²SCAN+rVV10", "program": "dft", "known_error": "On compounds of Ce, Yb and the actinides in our tests, it told rightly whether a magnet has a net moment or is an antiferromagnet in 29 of 41, and gave moments to 30 of 43 that have no magnetic order."}, "notes": ["The moments are spins alone, and a site's is that within a sphere whose radius is about 0.4 of its atom's shortest bond.", "A label such as Te1 counts that element's sites, in the structure's order.", "The values with spin–orbit coupling rest on a further run, with no atom moved and the spins started along c. All the others leave it out. A small change in an actinide's spin doesn't show that the coupling matters little.", "The polarisation is averaged over about 0.1 eV.", "Few compounds of Pa have been made, so a missing competing phase is likelier than usual.", "A partly filled 5f shell has several states in r²SCAN, and a calculation can end in one that is up to 0.1 eV per atom above the lowest, with another gap and another ranking of the magnetic orders. In our tests, r²SCAN's volumes for metals with moments on uranium, plutonium or americium ran from 6% too small to 15% too large.", "The moments on protactinium and neptunium are the spins alone, without the orbital moment, which opposes the spin and is usually as large or larger. The real moments on protactinium and neptunium, and their order, may be quite different, and in many such metals they vanish.", "The fillings of the 5f orbitals in these states weren't compared, so some of the difference between them may not be a coupling of the spins.", "r²SCAN+rVV10 can give a metal moments that are too large, or that the real one lacks, and can choose the wrong order."], "caution": "Some of these results are doubtful; see the notes after them.", "structure": {"cell": {"a": 7.961, "b": 13.737, "c": 9.285, "beta": 106.46}, "sites": [["Cs", "2a", 0, 0, 0], ["Cs", "4g", 0, 0.332, 0], ["Pa", "2d", 0, 0.5, 0.5], ["Np", "4h", 0, 0.1676, 0.5], ["Te", "4i", 0.2358, 0, 0.6968], ["Te", "8j", 0.2315, 0.335, 0.6966]], "relaxed_in": "r²SCAN+rVV10", "starting_structure": "a calculated one from the Alexandria database"}, "values": {"magnetic_order": "ferromagnetic", "kind_of_order_is_decided_in_this_method": true, "net_moment_μB_per_formula_unit": 10.0, "magnetisation_T": 0.24, "site_moments_μB": {"Pa": 1.44, "Np": 3.92, "Te1": -0.04, "Te2": -0.05}, "spin_polarisation_at_fermi_level_percent": 99, "whole_band_gap_of_the_insulating_spin_eV": 2.12, "with_spin_orbit": {"sizes_of_spin_moments_μB": {"Pa": 1.3, "Np": 3.77}, "net_spin_moment_μB_per_formula_unit": 9.68}, "without_it_on_the_same_k_points": {"sizes_of_spin_moments_μB": {"Pa": 1.44, "Np": 3.92}, "net_spin_moment_μB_per_formula_unit": 10.0}, "list_of_orders": [{"order": "spins opposed in none of the Np–Np pairs at 4.53 Å, none at 4.62 Å, none of the Np–Pa pairs at 4.64 Å and all at 9.27 Å", "energy_meV_per_magnetic_atom": -0.1}, {"order": "parallel spins", "energy_meV_per_magnetic_atom": 0}, {"order": "spins opposed in half of the Np–Np pairs at 4.53 Å, 1/4 at 4.62 Å, half of the Np–Pa pairs at 4.64 Å and 1/4 at 9.27 Å", "energy_meV_per_magnetic_atom": 12.1}, {"order": "spins opposed in all of the Np–Np pairs at 4.53 Å, half at 4.62 Å, none of the Np–Pa pairs at 4.64 Å and half at 9.27 Å", "energy_meV_per_magnetic_atom": 22}]}, "ground_state": {"method": "r²SCAN+rVV10", "program": "dft", "energy_above_hull_meV_per_atom": 0}, "notes_on_the_results": {"notes": ["By their coarse meshes of k-points, the list's energies can be several meV off.", "This is the lowest state found from 13 collinear starts. The list's distances and energies, per Pa or Np atom, are from rougher runs with fewer k-points, on the structure relaxed from parallel spins. With the full k-points, and relaxed only where that promised a gain, the best other state lies 121 meV per Pa or Np atom higher. The list leaves out further states, from +25 up.", "It is a half-metal, with its gap in the minority spin. DFT can miss strong correlation in the 5f bands of protactinium and neptunium, so the real states at the Fermi level may be quite different."]}}